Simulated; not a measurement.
{"formula": "YRh2PtB", "space_group": "P4/mmm", "property": "orbital make-up of the electronic states", "method": {"name": "r²SCAN, with Löwdin's projections of the states", "program": "our DFT code", "known_error": "In our tests on 61 crystals, our DFT code and VASP agreed within 0.05 eV on a centre and 1 point on a share nine times in ten, but another choice of orbitals often changes a share by 10 to 60% of itself, and typically moves a centre by 0.1 eV, or by 0.3 for an early metal's d and 0.7 for a metal's p."}, "notes": ["Our DFT code projects the states on free atoms' orbitals, made orthogonal by Löwdin's method, and our own script averages over energy, so counts and shares are approximate.", "A shell's centre is the mean energy of the middle 80% of its filled states, over all its element's atoms, and its marks are the means around their 10% and 90% points. Its count includes its share of the bonds, so a formally empty shell has one too.", "Energies are from the Fermi level, and states are counted down to −12 eV, or −17 for Y 4d and B 2p. A shell may have gaps between its marks, so its centre is a mean and needn't be a level. Weight in a distant band can pull a mark far out, and the centre too.", "Densities of states are of both spins, and are converged to about 5%, except beside narrow peaks and in dips. Those at the Fermi level are averaged over about 0.1 eV, so beside a steep edge they take in its tail.", "The rest of the states lies in shells that aren't named, such as most elements' outer s, or in no orbital, as between the atoms. Most metals' empty p shells aren't projected on, so their neighbours' counts and shares take in part of that weight.", "The d shell of Y is wide enough to take in part of the neighbours' states, so its weight in the filled states and at the Fermi level can be too high.", "These states are calculated without spin–orbit coupling, which would split Pt 5d."], "structure": {"cell": {"a": 4.217, "c": 4.192}, "sites": [["Y", "1a", 0, 0, 0], ["Rh", "2e", 0, 0.5, 0.5], ["Pt", "1c", 0.5, 0.5, 0], ["B", "1d", 0.5, 0.5, 0.5]], "relaxed_in": "r²SCAN", "starting_structure": "a calculated one from the Open Quantum Materials Database"}, "values": {"filled_shells": {"Y 4d": {"electrons_per_atom": 1.9, "centre_eV": -3.4, "lower_mark_eV": -5.9, "upper_mark_eV": -1.5}, "Rh 4d": {"electrons_per_atom": 8.4, "centre_eV": -2.84, "lower_mark_eV": -5.4, "upper_mark_eV": -1.2}, "Pt 5d": {"electrons_per_atom": 8.9, "centre_eV": -4.29, "lower_mark_eV": -6.3, "upper_mark_eV": -1.9}, "B 2p": {"electrons_per_atom": 2.5, "centre_eV": -5.2, "lower_mark_eV": -7.3, "upper_mark_eV": -2.1}}, "states_at_the_fermi_level_per_eV_per_atom": 0.038, "mean_states_per_eV_per_atom_in_ranges_from_the_fermi_level": {"−1.5 to 0 eV": 0.44, "−0.3 to 0 eV": 0.047, "0 to 0.3 eV": 0.051, "0 to 1.5 eV": 0.45}, "shares_at_the_fermi_level_percent": {"Rh 4d": 44, "B 2p": 15, "Pt 5d": 11, "Y 4d": 4, "the rest": 26}, "states_at_the_fermi_level_per_eV_per_atom_of_its_element": {"Y 4d": 0.008, "Rh 4d": 0.042, "Pt 5d": 0.022, "B 2p": 0.029}}, "ground_state": {"method": "r²SCAN", "program": "our DFT code", "energy_above_hull_meV_per_atom": 0, "magnetic_order": "none"}, "notes_on_the_results": {"notes": ["Within 1.5 eV of the Fermi level the density of states, per eV and atom and averaged over about 0.1 eV, is highest (0.85) at the lower end of that range. Within 1.5 eV of the Fermi level it is lowest (0.035) at −0.05 eV."]}, "run_times": {"this_property": ["Our DFT code, r²SCAN single point with density of states (5 atoms, 9×9×9 k-mesh, 16×16×16 k-mesh for the density of states): 22 s on 4 vCPUs (AMD EPYC)."]}}